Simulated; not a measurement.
{"formula": "V2Fe3Pt3", "space_group": "Pmmm", "property": "magnetic ground state among collinear orders", "method": {"name": "r²SCAN", "program": "dft", "known_error": "On metals of V to Ni other than oxides and halides in our tests, it told rightly whether a magnet has a net moment or is an antiferromagnet in 82 of 96, made strong magnets' net moments 14% too large on average, and gave moments to 13 of 22 that have no magnetic order. Its competing phases and elements may have used any of our builds. Put on one zero, their energies agreed within 0.13 meV per atom in nine of ten, but about one magnetic run in fifty ended in another state."}, "notes": ["The moments are spins alone, and a site's is that within a sphere whose radius is about 0.4 of its atom's shortest bond.", "A label such as Fe1 counts that element's sites, in the structure's order.", "The values with spin–orbit coupling rest on a further run, with no atom moved and the spins started along c. All the others leave it out.", "Moments that are too large can reverse the polarisation's sign, as they do in iron.", "r²SCAN puts the magnetic metals Cr, Fe and Co too low in energy beside many of their compounds, so one that has been made can seem unstable, most of all where that element is among its competing phases.", "In our tests r²SCAN made most magnetic metals' net moments too large, a few by over half. A weak moment can be several times too large, and even a large one may not be real."], "caution": "Some of these results are doubtful; see the notes after them.", "values": {"magnetic_order": "ferrimagnetic", "kind_of_order_is_decided_in_this_method": true, "net_moment_μB_per_formula_unit": 3.77, "magnetisation_T": 0.4, "site_moments_μB": {"V": -2.01, "Fe1": 2.67, "Fe2": 2.76, "Fe3": 3.04, "Pt1": 0.15, "Pt2": 0.09}, "spin_polarisation_at_fermi_level_percent": -80, "with_spin_orbit": {"sizes_of_spin_moments_μB": {"V": 2.0, "Fe": {"from": 2.67, "to": 3.04}, "Pt": 0.11}, "net_spin_moment_μB_per_formula_unit": 3.82}, "without_it_on_the_same_k_points": {"sizes_of_spin_moments_μB": {"V": 2.01, "Fe": {"from": 2.68, "to": 3.05}, "Pt": 0.11}, "net_spin_moment_μB_per_formula_unit": 3.82}, "list_of_orders": [{"order": "the ground state's order (spins opposed in all of the Fe1–V pairs at 2.63 Å, all of the Fe2–V pairs at 2.64 Å, all of the Fe3–V pairs at 2.73 Å and none of the Fe2–Fe3 pairs at 3.78 Å)", "energy_meV_per_magnetic_atom": 0}, {"order": "spins opposed in half of the Fe1–V pairs at 2.63 Å, all of the Fe2–V pairs at 2.64 Å, all of the Fe3–V pairs at 2.73 Å and none of the Fe2–Fe3 pairs at 3.78 Å (1.3 μB on V)", "energy_meV_per_magnetic_atom": 134}, {"order": "spins opposed in none of the Fe1–V pairs at 2.63 Å, all of the Fe2–V pairs at 2.64 Å, all of the Fe3–V pairs at 2.73 Å and none of the Fe2–Fe3 pairs at 3.78 Å (1.6 μB on V)", "energy_meV_per_magnetic_atom": 159}]}, "structure": {"cell": {"a": 3.778, "b": 3.819, "c": 7.563}, "sites": [["V", "2q", 0, 0, 0.2413], ["Fe", "1b", 0.5, 0, 0], ["Fe", "1e", 0, 0.5, 0], ["Fe", "1g", 0, 0.5, 0.5], ["Pt", "1d", 0.5, 0, 0.5], ["Pt", "2t", 0.5, 0.5, 0.2427]], "relaxed_in": "r²SCAN", "starting_structure": "a calculated one from the Alexandria database"}, "ground_state": {"method": "r²SCAN", "program": "dft", "energy_above_hull_meV_per_atom": 31}, "notes_on_the_results": {"notes": ["By their coarse meshes of k-points, the list's energies can be several meV off.", "The polarisation is averaged over about 0.1 eV, and is negative since it favours the minority spin.", "Spins are opposed in all of the Fe1–V pairs at 2.63 Å and in all of the Fe2–V pairs at 2.64 Å.", "This is the lowest state found from 28 collinear starts. The list's distances and energies, per V or Fe atom, are from rougher runs with fewer k-points, on the structure relaxed from parallel spins. Some spins of a parallel start turned over by themselves, so there is no relaxed parallel state to compare with. The list leaves out further states, from +177 up."]}}